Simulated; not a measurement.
{"formula": "Bi3Te2S", "space_group": "P-3m1", "property": "Bader charges", "method": {"name": "r²SCAN+rVV10, with Bader's analysis of the density", "program": "our DFT code", "known_error": "In our tests on over 100 crystals, our DFT code's and VASP's mean charges of an element differed by 0.01 e in the median, and by about 0.3 e at most, in perchlorates, where our DFT code's match a calculation with all the electrons."}, "notes": ["Sites are numbered by element in the order of the structure's list, and are given only where an element's atoms differ by 0.05 e or more.", "A Bader charge is not an oxidation state: in a salt it's usually smaller, and in an alloy it also counts how the atoms share the space.", "Our own script averages the atoms' charges, and gives any maximum of the density on a bond between two like atoms of a non-metal or metalloid to those atoms.", "Electrons between the atoms, as in an electride, count as an atom's unless the density has a maximum there.", "The values leave out spin–orbit coupling.", "The remaining notes are on the crystal's structure and ground state.", "The ground state's two gaps alone don't show whether spin–orbit coupling has inverted the bands."], "caution": "The crystal's structure or ground state is in some doubt; see the notes after the results.", "values": {"mean_charges_e": {"Bi": 0.65, "Te": -0.57, "S": -0.81}, "charges_of_unlike_sites_e": {"Bi1": 1.14, "Bi2": 0.75, "Bi3": 0.06, "Te1": -0.47, "Te2": -0.67}, "mean_basin_volumes_Å3": {"Bi": 29.3, "Te": 38.0, "S": 30.2}}, "structure": {"cell": {"a": 4.318, "c": 24.027}, "sites": [["Bi", "2c", 0, 0, 0.1036], ["Bi", "2d", "1/3", "2/3", 0.2763], ["Bi", "2d", "1/3", "2/3", 0.5354], ["Te", "2c", 0, 0, 0.3502], ["Te", "2d", "1/3", "2/3", 0.8094], ["S", "2d", "1/3", "2/3", 0.0527]], "relaxed_in": "r²SCAN+rVV10", "starting_structure": "a calculated one from the Materials Project"}, "ground_state": {"method": "r²SCAN+rVV10", "program": "our DFT code", "energy_above_hull_meV_per_atom": 53, "magnetic_order": "none"}, "notes_on_the_results": {"notes": ["The remaining notes are on the crystal's structure and ground state.", "Another structure of this formula, one built by analogy with a form of Bi₃Te₂Se, in space group P-3m1 too but with its atoms arranged differently, lies 48 meV per atom below the crystal.", "The ground state's bands, in r²SCAN+rVV10, touch or overlap only slightly, and that functional can close a real gap."]}, "run_times": {"this_property": ["Our DFT code, r²SCAN+rVV10 single point with Bader charges (12 atoms, 144 k-points): 31 s on 4 vCPUs (AMD EPYC)."]}}